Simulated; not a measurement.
{"formula": "Ca4Al5Ge6", "space_group": "Cmc2_1", "property": "relaxed structure and formation energy", "method": {"name": "r²SCAN", "program": "dft", "known_error": "On alloys and other crystals with few anions or none in our tests, it missed measured formation enthalpies by 0.05 eV per atom and volumes by 1.5% on average. Its competing phases and elements may have used any of our builds. Put on one zero, their energies agreed within 0.13 meV per atom in nine of ten, but about one magnetic run in fifty ended in another state."}, "notes": ["A learned potential took the relaxation's first steps, and DFT finished it. No distortion of lower symmetry was looked for, except any that an order of spins or orbitals brings, so the crystal may be unstable against one.", "The hull is built from a list of measured and predicted phases of these elements, in the same method. Most of those were relaxed by a learned potential and then loosely by DFT, which in a few left the potential's cell as it was.", "The states at the Fermi level are averaged over about 0.1 eV.", "A label such as Ca1 counts that element's sites, in the structure's order.", "The formation energy is relative to fcc Ca, fcc Al and diamond Ge.", "Our list of phases has no other structure of this formula, so none was compared."], "values": {"formation_energy_eV_per_atom": -0.468, "energy_above_hull_meV_per_atom": 71, "cohesive_energy_eV_per_atom": 3.77, "band_gap_eV": 0.0, "states_at_fermi_level_per_eV_per_atom": 0.2, "unenhanced_sommerfeld_coefficient_mJ_per_K2_per_mol_of_atoms": 0.46, "density_g_per_cm3": 3.75, "volume_Å3_per_atom": 21.55, "magnetic_order": "none", "dimensions_of_bonding": 3, "is_polar": true, "nearest_neighbours_Å": {"Al–Ge": 2.51, "Ge–Ge": 2.56, "Ca–Ge": 2.97}, "neighbours": {"Ca1": "7 Ge (3 at 3.06, 2 at 3.21 and 2 at 3.29 Å), 3 Al (1 at 3.33 and 2 at 3.43 Å) and 2 Ca at 3.56 and 3.61 Å", "Ca2": "8 Ge (6 at 3.04 to 3.19 and 2 at 3.63 to 3.71 Å), 5 Al (1 at 3.12, 2 at 3.14 and 2 at 3.21 Å) and 2 Ca at 3.61 and 3.79 Å", "Ca3": "6 Ge at 3.03 to 3.12 Å, 7 Al at 3.46 to 3.62 Å and 1 Ca at 3.79 Å", "Ca4": "6 Ge at 2.97 to 3.09 Å, 5 Al (1 at 3.47, 2 at 3.55 and 2 at 3.62 Å) and 1 Ca at 3.56 Å", "Al1": "4 Ge (1 at 2.51, 1 at 2.53 and 2 at 2.63 Å), 5 Al (1 at 2.91, 2 at 3.06 and 2 at 3.13 Å) and 2 Ca at 3.12 and 3.33 Å", "Al2": "4 Ge (1 at 2.53, 1 at 2.58 and 2 at 2.69 Å) and 2 Al at 2.71 and 2.91 Å", "Al3 and Al4": "4 Ge at 2.56 to 2.67 Å, 2 Al at 3.06 to 3.13 Å and 5 Ca at 3.21 to 3.55 Å", "Al5": "4 Ge (2 at 2.59, 1 at 2.66 and 1 at 2.70 Å), 1 Al at 2.71 Å and 4 Ca (2 at 3.14 and 2 at 3.51 Å)", "Ge1": "4 Al (2 at 2.59 and 2 at 2.69 Å) and 4 Ca (3 at 2.97 to 3.06 and 1 at 3.63 Å)", "Ge2 and Ge3": "4 Al at 2.51 to 2.59 Å and 3 Ca at 2.98 to 3.09 Å", "Ge4": "1 Ge at 2.56 Å, 1 Al at 2.56 Å (Ge–Ge–Al 112°) and 6 Ca (2 at 3.05, 2 at 3.06 and 2 at 3.07 Å)", "Ge5": "5 Al at 2.63 to 2.70 Å and 4 Ca (2 at 3.19 and 2 at 3.21 Å)", "Ge6": "1 Ge at 2.56 Å, 2 Al at 2.60 and 2.66 Å and 6 Ca (2 at 3.04, 2 at 3.12 and 2 at 3.29 Å)"}, "lowest_mixture_of_other_formulas": [{"formula": "CaAl2Ge2", "space_group": "P-3m1", "share_of_atoms": 0.667, "formation_energy_eV_per_atom": -0.481, "structure_is_from": "the Materials Project"}, {"formula": "Ca3Al2Ge3", "space_group": "Pnma", "share_of_atoms": 0.267, "formation_energy_eV_per_atom": -0.628, "structure_is_from": "the Materials Project"}, {"formula": "CaGe", "space_group": "Cmcm", "share_of_atoms": 0.067, "formation_energy_eV_per_atom": -0.757, "structure_is_from": "the Materials Project"}], "energy_above_that_mixture_meV_per_atom": 71}, "structure": {"cell": {"a": 4.378, "b": 19, "c": 15.547}, "sites": [["Ca", "4a", 0, 0.0059, 0], ["Ca", "4a", 0, 0.0277, 0.2717], ["Ca", "4a", 0, 0.1694, 0.8099], ["Ca", "4a", 0, 0.1761, 0.4456], ["Al", "4a", 0, 0.1446, 0.1305], ["Al", "4a", 0, 0.2978, 0.1286], ["Al", "4a", 0, 0.3485, 0.7682], ["Al", "4a", 0, 0.3557, 0.4868], ["Al", "4a", 0, 0.4329, 0.1854], ["Ge", "4a", 0, 0.1197, 0.6235], ["Ge", "4a", 0, 0.217, 0.9955], ["Ge", "4a", 0, 0.2227, 0.2627], ["Ge", "4a", 0, 0.4293, 0.8997], ["Ge", "4a", 0, 0.4322, 0.631], ["Ge", "4a", 0, 0.441, 0.356]], "relaxed_in": "r²SCAN", "before_relaxation": {"source": "a calculated one from the Alexandria database", "space_group": "Cmc2_1", "cell": {"a": 4.347, "b": 19.315, "c": 15.717}, "sites": [["Ca", "4a", 0, 0.0072, 0], ["Ca", "4a", 0, 0.0294, 0.2699], ["Ca", "4a", 0, 0.1676, 0.8096], ["Ca", "4a", 0, 0.1769, 0.4448], ["Al", "4a", 0, 0.1476, 0.1297], ["Al", "4a", 0, 0.2985, 0.1267], ["Al", "4a", 0, 0.3473, 0.7703], ["Al", "4a", 0, 0.3558, 0.4846], ["Al", "4a", 0, 0.4339, 0.1848], ["Ge", "4a", 0, 0.1191, 0.6206], ["Ge", "4a", 0, 0.2179, 0.993], ["Ge", "4a", 0, 0.2253, 0.2629], ["Ge", "4a", 0, 0.4288, 0.901], ["Ge", "4a", 0, 0.4312, 0.6305], ["Ge", "4a", 0, 0.4422, 0.3557]]}}, "notes_on_the_results": {"notes": ["No moments survive from a start with parallel spins."]}, "run_times": {"relaxation_and_ground_state": ["The learned potential PET-MAD, first guess at the structure, which DFT may not use (30 atoms): 15 s on 4 vCPUs (AMD EPYC).", "r²SCAN single point, 4 runs (30 atoms): from 25 s (81 k-points, light settings) to 64 s (81 k-points, spin-polarised, light settings) on 16 vCPUs, summing to 2.4 min.", "r²SCAN relaxation, 2 runs (30 atoms): 42 s (80 k-points, 8 steps) and 2.4 min (160 k-points, 5 steps) on 16 vCPUs.", "r²SCAN single point with band energies (30 atoms, 80 k-points, bands at 98 k-points): 2.5 min on 16 vCPUs (Intel Xeon).", "Together these used 2.1 vCPU-hours."]}}